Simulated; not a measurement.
{"formula": "Ta3V7Si6", "space_group": "P-62m", "property": "electric field gradients and quadrupole couplings", "method": {"name": "r²SCAN", "program": "dft", "known_error": "In our tests on 74 crystals, none a known magnet or with a U, 83 quadrupole couplings lay typically 10% from the measured ones, but small ones can be far off, and in four salts with nearly degenerate d orbitals Fe's Mössbauer splittings were mostly 1.6 to 3 times too large."}, "notes": ["The gradients are for atoms at rest. Vzz is the tensor's principal value of largest size. A coupling is the size of eQVzz/h, for the isotope's tabulated quadrupole moment Q (Stone, IAEA, INDC(NDS)-0833, 2021). A site's number counts its element's sites in the structure's order.", "Spin–orbit coupling is left out, which can move the gradients at and beside Ta. In our tests it moved some heavy elements' by next to nothing, and Bi's in Bi₂Se₃ by over half.", "The gradients are those of the magnetic state, whose order, uneven filling of the orbitals or slight distortion can give a site a gradient or an asymmetry that the structure's symmetry forbids. Where it makes a site's atoms differ, the largest is given. An NQR line leaves out the hyperfine field of that order, which would split it.", "The remaining notes are on the crystal's structure and ground state.", "r²SCAN can give a metal moments that are too large, or that the real one lacks, and can choose the wrong order."], "caution": "Some of these results are doubtful; see the notes after them.", "structure": {"cell": {"a": 7.262, "c": 4.871}, "sites": [["Ta", "3f", 0.2343, 0, 0], ["V", "3g", 0.7454, 0, 0.5], ["V", "4h", "1/3", "2/3", 0.2515], ["Si", "3f", 0.5929, 0, 0], ["Si", "3g", 0.3946, 0, 0.5]], "relaxed_in": "r²SCAN", "starting_structure": "a calculated one from the Materials Project"}, "values": {"sites": {"Ta": {"Vzz_1e21_V_per_m2": 6.63, "asymmetry": 0.33, "isotope": "181Ta", "quadrupole_coupling_size_MHz": 508, "highest_NQR_line_MHz": 108}, "V1": {"Vzz_1e21_V_per_m2": 0.92, "asymmetry": 0.64, "Vzz_axis": "at right angles to c (towards a neighbouring Si)", "isotope": "51V", "quadrupole_coupling_size_MHz": 1.16, "highest_NQR_line_MHz": 0.238}, "V2": {"Vzz_1e21_V_per_m2": -4.23, "asymmetry": 0.0, "Vzz_axis": "along c (towards a neighbouring V)", "isotope": "51V", "quadrupole_coupling_size_MHz": 5.31, "highest_NQR_line_MHz": 1.14}, "Si1": {"Vzz_1e21_V_per_m2": 4.02, "asymmetry": 0.52}, "Si2": {"Vzz_1e21_V_per_m2": 2.5, "asymmetry": 0.73}}}, "ground_state": {"method": "r²SCAN", "program": "dft", "energy_above_hull_meV_per_atom": 21, "magnetic_order": "ferromagnetic"}, "notes_on_the_results": {"notes": ["By Löwdin's projections, V1's d orbitals hold 3.95 electrons, and dxy + dx²−y² − (dxz + dyz)/2 − dz² is +0.01, with z along the axis of Vzz; V2's d orbitals hold 4.10 electrons, and dxy + dx²−y² − (dxz + dyz)/2 − dz² is −0.12, with z along the axis of Vzz. These counts move charge from anions to cations, so they compare only between sites with like neighbours, and to about 0.03 electron. A positive imbalance makes Vzz more positive, but uneven p orbitals, which aren't counted, often outweigh it.", "At Ta, Si1 and Si2, a coarser mesh of k-points may change the gradient by up to a quarter, or by 0.04 × 10²¹ V/m² where it is small."]}, "run_times": {"this_property": ["r²SCAN single point with electric field gradients, 2 runs (16 atoms, spin-polarised): 33 s (490 k-points) and 53 s (1,053 k-points) on 16 vCPUs (AMD EPYC).", "r²SCAN single point (16 atoms, 576 k-points, spin-polarised): 50 s on 16 vCPUs (AMD EPYC).", "Together these used 36 vCPU-minutes."]}}